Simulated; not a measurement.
{"formula": "Sr5CaSb4", "space_group": "C2/m", "property": "electric field gradients and quadrupole couplings", "method": {"name": "r²SCAN+rVV10", "program": "dft", "known_error": "In our tests on 74 crystals, 83 quadrupole couplings of various elements lay typically 10% from the measured ones, and within 25% four times in five, though small ones can be far off."}, "notes": ["The gradients are for atoms at rest. Vzz is the tensor's principal value of largest size. A coupling is the size of eQVzz/h, for the isotope's tabulated quadrupole moment Q (Stone, IAEA, INDC(NDS)-0833, 2021). A site's number counts its element's sites in the structure's order.", "Spin–orbit coupling is left out, which can move the gradients at and beside Sb. In our tests it moved some heavy elements' by next to nothing, and Bi's in Bi₂Se₃ by over half."], "caution": "Some of these results are doubtful; see the notes after them.", "values": {"sites": {"Sr1": {"Vzz_1e21_V_per_m2": 7.74, "asymmetry": 0.37, "isotope": "87Sr", "quadrupole_coupling_size_MHz": 57.1, "highest_NQR_line_MHz": 9.41}, "Sr2": {"Vzz_1e21_V_per_m2": -3.05, "asymmetry": 0.3, "isotope": "87Sr", "quadrupole_coupling_size_MHz": 22.5, "highest_NQR_line_MHz": 3.72}, "Sr3": {"Vzz_1e21_V_per_m2": 2.52, "asymmetry": 0.83, "isotope": "87Sr", "quadrupole_coupling_size_MHz": 18.6, "highest_NQR_line_MHz": 2.92}, "Ca": {"Vzz_1e21_V_per_m2": 4.52, "asymmetry": 0.38, "isotope": "43Ca", "quadrupole_coupling_size_MHz": 4.46, "highest_NQR_line_MHz": 0.942}, "Sb1": {"Vzz_1e21_V_per_m2": -8.19, "asymmetry": 0.17, "Vzz_axis": "along b", "isotope": "121Sb", "quadrupole_coupling_size_MHz": 108, "highest_NQR_line_MHz": 32.1}, "Sb2": {"Vzz_1e21_V_per_m2": -11.0, "asymmetry": 0.62, "Vzz_axis": "at 43° to its shortest bond (to Sr)", "isotope": "121Sb", "quadrupole_coupling_size_MHz": 144, "highest_NQR_line_MHz": 40.5}}}, "structure": {"cell": {"a": 17.599, "b": 5.272, "c": 8.155, "beta": 91.76}, "sites": [["Sr", "2a", 0, 0, 0], ["Sr", "4i", 0.3386, 0, -0.0079], ["Sr", "4i", 0.3429, 0, 0.5171], ["Ca", "2c", 0, 0, 0.5], ["Sb", "4i", 0.1892, 0, 0.2478], ["Sb", "4i", 0.4807, 0, 0.2565]], "relaxed_in": "r²SCAN+rVV10", "starting_structure": "a calculated one from the Alexandria database"}, "ground_state": {"method": "r²SCAN+rVV10", "program": "dft", "energy_above_hull_meV_per_atom": 94, "magnetic_order": "none"}, "notes_on_the_results": {"notes": ["By Löwdin's projections, Sb1's p orbital along the axis of Vzz holds 1.40 electrons, and the two across it 1.36 each on average; Sb2's p orbital along the axis of Vzz holds 1.39 electrons, and the two across it 1.35 each on average. These counts move charge from anions to cations, so they compare only between sites with like neighbours, and to about 0.03 electron. In our tests an imbalance of under 0.2 electron followed the gradient poorly.", "Where the asymmetry is near 1, Vzz's sign and axis say little.", "The remaining notes are on the crystal's structure and ground state.", "In r²SCAN+rVV10, a gap as narrow as this crystal's is often half the real one, or less."]}, "run_times": {"this_property": ["r²SCAN+rVV10 single point with electric field gradients (10 atoms, 135 k-points): 9 s on 16 vCPUs (AMD EPYC).", "r²SCAN+rVV10 single point (10 atoms, 135 k-points): 14 s on 16 vCPUs (AMD EPYC).", "Together these used 6.1 vCPU-minutes."]}}